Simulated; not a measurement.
{"formula": "AlSiP", "space_group": "R3m", "property": "second-order optical susceptibility", "method": {"name": "r²SCAN perturbation theory to third order, for the electrons at low frequency with the ions held", "program": "The DFT code, with our own scripts for the figures over directions", "known_error": "In our tests on CdTe, ZnGeP₂, GaAs and ZnO, whose gaps in r²SCAN are under 1.5 eV, the largest entries were 1.2, 1.2, 1.35 and 3.2 times those measured with infrared light (ZnO's by Zu et al., arXiv:2304.14532), and a smaller entry was far rougher."}, "notes": ["The response has local fields but no excitons, and keeps r²SCAN's own gap, which is about 1.4 eV on its k-mesh, though a mesh can miss the band edges.", "d is half of χ⁽²⁾, in Voigt's notation with x along a and z along c. Symmetry, and Kleinman's at low frequency, gives the entries that aren't listed, and all change sign in the inverted crystal.", "A powder's d is Kurtz and Perry's root mean square over orientations, which ignores phase matching. The largest d is a size, without its sign.", "Miller's ratio is the powder's d over the cube of the mean linear susceptibility.", "The remaining notes are on the crystal's structure and ground state.", "The gap in r²SCAN is typically 20 to 30% too narrow, by our tests."], "structure": {"cell": {"a": 3.856, "c": 28.693}, "sites": [["Al", "3a", 0, 0, 0], ["Al", "3a", 0, 0, 0.4445], ["Si", "3a", 0, 0, 0.2194], ["Si", "3a", 0, 0, 0.9133], ["P", "3a", 0, 0, 0.1397], ["P", "3a", 0, 0, 0.3623]], "relaxed_in": "r²SCAN", "starting_structure": "a calculated one from the Alexandria database"}, "values": {"powder_d_pm_per_V": 18.0, "largest_d_with_pump_and_harmonic_polarised_alike_pm_per_V": 44.3, "light_polarised_for_that_d": "along c", "d_pm_per_V": {"d33": -44.3, "d31": 4.92, "d22": -1.07}, "refractive_indices_for_light_polarised": {"across c": 2.989, "along c": 3.042}, "miller_ratio_pm_per_V": 0.035}, "ground_state": {"method": "r²SCAN", "program": "dft", "energy_above_hull_meV_per_atom": 61, "magnetic_order": "none"}, "run_times": {"this_property": ["r²SCAN DFPT Raman tensors and χ⁽²⁾ with their ground state (6 atoms, 6×6×6 k-mesh, 13×13×13 k-mesh for the density and further k-points of its own for the field's response): 1.9 min on 16 vCPUs (AMD EPYC)."]}}